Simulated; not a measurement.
{"formula": "Ca4IrZn", "space_group": "C2/c", "property": "Mössbauer parameters", "of": {"nucleus": "193Ir"}, "method": {"name": "r²SCAN", "program": "dft", "known_error": "These runs use's own PAW data, which differ from the ground state's."}, "notes": ["Spin–orbit coupling is left out, which can move the gradients at and beside Ir. In our tests it moved some heavy elements' by next to nothing, and Bi's in Bi₂Se₃ by over half."], "structure": {"cell": {"a": 9.219, "b": 13.574, "c": 6.361, "beta": 119.42}, "sites": [["Ca", "8f", 0.1146, 0.1693, 0.0819], ["Ca", "8f", 0.2133, 0.4354, 0.2986], ["Ir", "4e", 0, 0.0007, 0.25], ["Zn", "4e", 0, 0.6353, 0.25]], "relaxed_in": "r²SCAN", "starting_structure": "a calculated one from the Alexandria database"}, "values": {"sites": {"Ir": {"isomer_shift_mm_per_s": 1.75, "quadrupole_splitting_mm_per_s": -4.79, "Vzz_1e21_V_per_m2": -31.1, "asymmetry": 0.03, "Vzz_axis": "along c (towards a neighbouring Ir)"}}}, "ground_state": {"method": "r²SCAN", "program": "dft", "energy_above_hull_meV_per_atom": 24, "magnetic_order": "none"}, "notes_on_the_results": {"notes": ["The parameters are for atoms at rest. Velocities are for the γ ray of 73 keV. The splitting has the sign of eQVzz, for the ground level's tabulated quadrupole moment Q of +751 mb (Stone, IAEA, INDC(NDS)-0833, 2021).", "By Löwdin's projections in the DFT code, Ir's d orbitals hold 8.35 electrons, and dxy + dx²−y² − (dxz + dyz)/2 − dz² is +0.13, with z along the axis of Vzz. These counts move charge from anions to cations, so they compare only between sites with like neighbours, and to about 0.03 electron. A positive imbalance makes Vzz more positive, but uneven p orbitals, which aren't counted, often outweigh it.", "The isomer shift is against Ir metal, from the density at the nucleus by a straight line that is fitted to the measured shifts of 7 sites. So few sites make the known error itself unsure, and five of them are complex ions, which we calculated in salts of our own choice."]}, "run_times": {"this_property": ["r²SCAN single point with electric field gradients (12 atoms, 576 k-points): 1.9 min on 4 vCPUs (Intel Xeon).", "r²SCAN single point with electric field gradients on a coarser k-mesh as a check (12 atoms, 288 k-points): 81 s on 4 vCPUs (Intel Xeon).", "r²SCAN single point (12 atoms, 288 k-points): 26 s on 16 vCPUs (AMD EPYC).", "Together these used 20 vCPU-minutes."]}}